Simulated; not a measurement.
{"formula": "Dy4Bi2S9", "space_group": "Pnma", "property": "orbital make-up of the electronic states", "method": {"name": "r²SCAN, with Löwdin's projections of the states", "program": "our DFT code", "known_error": "In our tests on 61 crystals, our DFT code and VASP agreed within 0.05 eV on a centre and 1 point on a share nine times in ten, but another choice of orbitals often changes a share by 10 to 60% of itself, and typically moves a centre by 0.1 eV, or by 0.3 for an early metal's d and 0.7 for a metal's p."}, "notes": ["Our DFT code projects the states on free atoms' orbitals, made orthogonal by Löwdin's method, and our own script averages over energy, so counts and shares are approximate.", "A shell's centre is the mean energy of the middle 80% of its filled states, over all its element's atoms, and its marks are the means around their 10% and 90% points. Its count includes its share of the bonds, so a formally empty shell has one too.", "Energies are from the valence-band top, and states are counted down to −17 eV. A shell may have gaps between its marks, so its centre is a mean and needn't be a level. Weight in a distant band can pull a mark far out, and the centre too.", "The shares of the highest filled and the lowest empty state are means over any states that are degenerate with them. Those within 0.3 eV can differ, since a flatter band nearby can outweigh that state.", "The rest of the states lies in shells that aren't named, such as most elements' outer s, or in no orbital, as between the atoms. Most metals' empty p shells aren't projected on, so their neighbours' counts and shares take in part of that weight.", "The d shell of Dy is wide enough to take in part of the neighbours' states, so its weight in the filled states can be too high.", "These states are calculated without spin–orbit coupling, which would split Bi 6p.", "The remaining notes are on the crystal's structure and ground state.", "Dy is calculated as trivalent, with its 4f electrons held in the core, so their moment and levels are left out. Its PAW file is pslibrary's, regenerated with an added f projector that was set by agreement with VASP.", "The ground state's values with spin–orbit coupling are our DFT code's without it, plus the changes that VASP finds in r²SCAN, since our DFT code can't add it with our PAW files that hold 4f electrons in the core."], "caution": "The crystal's structure or ground state is in some doubt; see the notes after the results.", "values": {"filled_shells": {"Dy 5d": {"electrons_per_atom": 1.8, "centre_eV": null, "lower_mark_eV": null, "upper_mark_eV": -1.2}, "Bi 6s": {"electrons_per_atom": 2.0, "centre_eV": -10.09, "lower_mark_eV": -13.9, "upper_mark_eV": -2.6}, "Bi 6p": {"electrons_per_atom": 2.1, "centre_eV": null, "lower_mark_eV": null, "upper_mark_eV": -1.8}, "S 3p": {"electrons_per_atom": 4.7, "centre_eV": -2.42, "lower_mark_eV": -4.4, "upper_mark_eV": -0.8}}, "shares_within_0.3_eV_of_the_valence_band_top_percent": {"S 3p": 85, "Dy 5d": 6, "Bi 6s": 4, "Bi 6p": 2, "the rest": 3}, "shares_within_0.3_eV_of_the_conduction_band_bottom_percent": {"Dy 5d": 78, "S 3p": 13, "Bi 6p": 1, "the rest": 7}, "shares_of_the_highest_filled_state_percent": {"S 3p": 89, "Dy 5d": 5, "Bi 6s": 2, "Bi 6p": 1, "the rest": 3}, "shares_of_the_lowest_empty_state_percent": {"Dy 5d": 78, "S 3p": 13, "the rest": 9}}, "structure": {"cell": {"a": 28.126, "b": 3.813, "c": 12.531}, "sites": [["Dy", "4c", 0.059, 0.25, 0.2416], ["Dy", "4c", 0.1884, 0.25, 0.1166], ["Dy", "4c", 0.303, 0.25, 0.9343], ["Dy", "4c", 0.3188, 0.25, 0.264], ["Bi", "4c", 0.0654, 0.25, 0.5688], ["Bi", "4c", 0.4337, 0.25, 0.4382], ["S", "4c", 0.139, 0.25, 0.9015], ["S", "4c", 0.1482, 0.25, 0.3283], ["S", "4c", 0.163, 0.25, 0.5948], ["S", "4c", 0.2561, 0.25, 0.7394], ["S", "4c", 0.2701, 0.25, 0.4703], ["S", "4c", 0.3836, 0.25, 0.6283], ["S", "4c", 0.4255, 0.25, 0.2119], ["S", "4c", 0.4639, 0.25, 0.8909], ["S", "4c", 0.4942, 0.25, 0.6206]], "relaxed_in": "r²SCAN", "starting_structure": "a calculated one from the Materials Project"}, "ground_state": {"method": "r²SCAN", "program": "our DFT code", "energy_above_hull_meV_per_atom": 49, "magnetic_order_without_4f_moments": "none"}, "notes_on_the_results": {"notes": ["Part of Dy 5d lies far down, among the s bands, which pull its lower mark down to −12.0 eV, and can pull its centre too, which comes out at −3.74 eV, so neither is given as a value.", "Part of Bi 6p lies far down, among the s bands, which pull its lower mark down to −12.5 eV, and can pull its centre too, which comes out at −4.72 eV, so neither is given as a value.", "The remaining notes are on the crystal's structure and ground state.", "The crystal's relaxation moved far from the starting structure.", "Spin–orbit coupling narrows the gap in r²SCAN little, if at all. In our tests on such compounds of Pb, Bi or Po, that gap was typically 20 to 30% narrower than HSE06's, which may itself be too wide."]}, "run_times": {"this_property": ["Our DFT code, r²SCAN single point with density of states (60 atoms, 63 k-points, 225-point k-mesh for the density of states): 8.8 min on 16 vCPUs (Intel Xeon)."]}}